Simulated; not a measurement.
{"reaction": "GeMe3(NHtBu) → GeMe3(NH2) + Me2C=CH2", "what": "Loss of an alkene from NHtBu in (tert-butylamino)trimethylgermane, in the gas", "ligands": {"Me": "methyl", "NHtBu": "tert-butylamido", "NH2": "amido"}, "about": "Each species is calculated as one uncharged molecule in vacuum, in its lowest form found, whatever its form in a real solid, liquid or vapour. Molecules are chosen to fill series, and some have never been made.", "series": ["Loss of an alkene from NHtBu in MMe3(NHtBu), in the gas", "Loss of an alkene from X in GeMe3X, in the gas", "Loss of an alkene from NHtBu in Ge(NHtBu)Z3, in the gas"], "method": {"program": "The DFT code, in Gaussian basis sets, with all electrons and scalar relativity (X2C).", "structures": "Shapes, conformers and spins were searched with the learned potential OrbMol-v2. The lowest few of each spin were then relaxed in PBE0-D3(BJ), which also gave the harmonic vibrations. That used x2c-TZVPPall on C and H, and the energies' basis on other atoms.", "energies": "Single points on those structures, each with a search for lower electronic states, in x2c-TZVPPall (quadruple zeta from K on) with added diffuse functions, and with no counterpoise correction. Open shells are unrestricted, and so is a singlet where that lowers it. Each species has the spin that is lowest in ωB97M-V, which is the main method. ωB97M(2) is a double hybrid.", "CCSD(T)": "On restricted Hartree–Fock orbitals, in x2c-TZVPPall, plus MP2's change on going to x2c-QZVPPall with added diffuse functions. Hf to Hg instead have cc-pwCVTZ-PP and cc-pwCVQZ-PP, with core potentials. The valence is correlated, with any shells just under it, and the rest is frozen. It isn't extrapolated to a complete basis.", "thermal_terms": "An ideal gas at 1 bar, of rigid rotors with PBE0-D3(BJ)'s unscaled harmonic vibrations. The entropy of modes under about 100 cm⁻¹ is damped by Grimme's formula. Only one conformer counts, so entropies and free energies of floppy molecules are rough. All the methods share these terms, and the spin–orbit shift.", "charges_and_bond_orders": "Intrinsic charges and spin populations come from the DFT code's own form of intrinsic atomic orbitals, and bond orders are Wiberg–Mayer indices in similar orbitals.", "spin_orbit_coupling": "Only degenerate radicals' first-order lowering is counted, from their PBE0 orbitals, or for a free atom from the DFT code's built-in PBE atom."}, "check_against_measurements": "This kind of step is unchecked, as the check had no such case. On 16 measured enthalpies of reductive elimination (of H2, CH4, SiH4 or a halogen, mostly from groups 13 and 14), ωB97M-V is off by a mean of 11 kJ/mol (3.7%), and passes the marks that were set beforehand.", "check_of_the_search": "Of 139 random reactions that were searched again, with 2.5 times the effort and other random starts, 0 of 263 species and 2 of 32 saddles came out over 4 kJ/mol lower. The largest fall in a barrier was 41 kJ/mol (13%). The reaction enthalpies moved by a mean of 0.1 kJ/mol (0.04%). That leaves out 1 whose repeat hadn't ended.", "products_less_reactants": {"enthalpy_at_298_K_kJ_per_mol": {"ωB97M-V": 61.7, "PBE0-D3(BJ)": 65.9, "r²SCAN-D4": 58.9, "ωB97M(2)": 63.9, "CCSD(T)": 61.7}, "agreement": "The 5 values agree on its sign. They span 7 kJ/mol, or 11% of ωB97M-V's.", "its_parts_kJ_per_mol": {"ωB97M-V electronic energy": 71.4, "spin–orbit shift": 0.0, "PBE0-D3(BJ) zero-point energy": -12.9, "heating to 298 K": 3.2}, "PBE0-D3(BJ)_entropy_at_298_K_J_per_mol_K": 191, "ωB97M-V_Gibbs_energy_at_1_bar_kJ_per_mol": {"298 K": 5, "500 K": -35, "700 K": -75}, "D3(BJ)_dispersion's_part_of_PBE0's_value_kJ_per_mol": 20.1}, "barrier": {"path": "One step, in the reactant's spin, in which a hydrogen moves from the alkyl group's second carbon to the ligand's donor atom, whose bond to that group breaks. No other mechanism was searched, and one may be faster.", "search": "It's the lowest found in 24 tries with the learned potential OrbMol-v2, refined in PBE0-D3(BJ). Only the potential's own saddle, which lies close by, was followed downhill to both sides.", "check_against_measurements": "This kind of step is unchecked, as the check had no such case. A check on 9 measured activation energies (of β-hydride elimination from alkyls of B, Al and Ga, and of the decay of SiH4, Si2H6 and GeH4) missed its marks, as only 5 gave a saddle in PBE0. With ωB97M-V added for such saddles, 9 of the same cases give one, and ωB97M-V is off by a mean of 10 kJ/mol (6.3%), and most on Si2H6, whose saddle lies under its products. Its changes between like molecules are 83% off, and too few are clear for a verdict.", "from_the_separate_reactants_to_the_saddle_without_tunnelling": {"enthalpy_at_298_K_kJ_per_mol": {"ωB97M-V": 275.2, "PBE0-D3(BJ)": 265.7, "r²SCAN-D4": 261.9, "ωB97M(2)": 278.2, "CCSD(T)": 277.4}, "agreement": "The 5 values agree on its sign. They span 16 kJ/mol, or 6% of ωB97M-V's.", "its_parts_kJ_per_mol": {"ωB97M-V electronic energy": 290.4, "spin–orbit shift": 0.0, "PBE0-D3(BJ) zero-point energy": -15.1, "heating to 298 K": 0.0}, "PBE0-D3(BJ)_entropy_at_298_K_J_per_mol_K": 1, "ωB97M-V_Gibbs_energy_at_1_bar_kJ_per_mol": {"298 K": 275, "500 K": 275, "700 K": 276}, "D3(BJ)_dispersion's_part_of_PBE0's_value_kJ_per_mol": -1.2}, "saddle_in_PBE0-D3(BJ)": {"imaginary_wavenumber_cm⁻¹": 950, "breaking": [{"bond": "C–H", "length_Å": 1.738, "order": 0.27}, {"bond": "N–C", "length_Å": 1.588, "order": 0.81}], "forming": [{"bond": "N–H", "length_Å": 1.127, "order": 0.59}], "moving_hydrogen's_intrinsic_charge_e": 0.3, "centre's_intrinsic_charge_e": 1.09, "atoms_Å": "Ge 0.000 0.000 0.000; C -1.093 -0.739 -1.427; H -0.816 -1.779 -1.609; H -0.943 -0.175 -2.348; H -2.150 -0.707 -1.164; C 1.876 -0.010 -0.480; H 2.501 0.278 0.364; H 2.160 -1.013 -0.801; H 2.055 0.683 -1.303; C -0.360 -0.881 1.695; H 0.223 -0.438 2.501; H -0.096 -1.937 1.617; H -1.418 -0.808 1.946; C -1.199 2.881 2.300; C -0.167 2.934 1.187; C 1.220 2.605 1.700; C -0.171 4.129 0.289; N -0.564 1.836 0.111; H -1.254 1.902 2.789; H -2.191 3.134 1.915; H -0.946 3.622 3.058; H 1.506 3.359 2.434; H 1.947 2.641 0.887; H 1.277 1.627 2.188; H 0.713 4.758 0.383; H -1.082 4.727 0.363; H -0.288 2.650 -0.617; H -1.582 1.857 0.069"}}, "rates": {"method": "Transition-state theory for this one path, with no tunnelling or recrossing. It's capped where the step or its reverse would outrun the collisions of hard spheres 5 Å across. It's the forward rate alone, in the high-pressure limit, so a small molecule at a reactor's pressure can be far slower, and a surface far faster. The rates aren't checked against measurements, and an error of 10 kJ/mol changes one 8-fold at 300 °C. The methods share their entropies, whose error can be tenfold too, and isn't in the spread.", "200 °C": {"log10_of_the_rate_per_s": {"ωB97M-V": -17.4, "PBE0-D3(BJ)": -16.3, "r²SCAN-D4": -15.9, "ωB97M(2)": -17.7, "CCSD(T)": -17.6}, "spread_across_methods_in_powers_of_ten": 1.8, "in_ωB97M-V": {"set_by": "the saddle", "ΔH_kJ_per_mol": 275, "log10_of_the_prefactor_of_exp(−ΔH/RT)_per_s": 13.0}}, "300 °C": {"log10_of_the_rate_per_s": {"ωB97M-V": -12.0, "PBE0-D3(BJ)": -11.1, "r²SCAN-D4": -10.8, "ωB97M(2)": -12.3, "CCSD(T)": -12.2}, "spread_across_methods_in_powers_of_ten": 1.5, "in_ωB97M-V": {"set_by": "the saddle", "ΔH_kJ_per_mol": 275, "log10_of_the_prefactor_of_exp(−ΔH/RT)_per_s": 13.0}}, "400 °C": {"log10_of_the_rate_per_s": {"ωB97M-V": -8.2, "PBE0-D3(BJ)": -7.5, "r²SCAN-D4": -7.2, "ωB97M(2)": -8.5, "CCSD(T)": -8.4}, "spread_across_methods_in_powers_of_ten": 1.3, "in_ωB97M-V": {"set_by": "the saddle", "ΔH_kJ_per_mol": 275, "log10_of_the_prefactor_of_exp(−ΔH/RT)_per_s": 13.1}}}, "species": [{"species": "GeMe3(NHtBu)", "name": "(tert-butylamino)trimethylgermane", "formula": "C7H19GeN", "spin": "singlet", "starts_relaxed": {"by the learned potential": 32, "by DFT, until clearly higher": 3}, "in_PBE0-D3(BJ)": {"bonds_to_the_centre": [{"ligand": "Me", "count": 2, "distances_Å": {"Ge–C": 1.947}, "bond_order": 0.89, "relaxed_force_constant_N_per_m": 259, "ligand's_intrinsic_charge_e": -0.26}, {"ligand": "Me", "count": 1, "distances_Å": {"Ge–C": 1.957}, "bond_order": 0.86, "relaxed_force_constant_N_per_m": 247, "ligand's_intrinsic_charge_e": -0.27}, {"ligand": "NHtBu", "count": 1, "distances_Å": {"Ge–N": 1.846}, "bond_order": 0.87, "relaxed_force_constant_N_per_m": 306, "ligand's_intrinsic_charge_e": -0.33}], "angles_degrees": {"C–Ge–C": [109, 110], "C–Ge–N": [103, 110, 115]}, "centre's_charge_e": {"intrinsic": 1.11, "Bader": 1.76}, "dipole_moment_D": 0.57, "highest_filled_level_eV": -6.19, "orbital_gap_eV": 5.89, "zero_point_energy_kJ_per_mol": 651.9, "entropy_at_298_K_J_per_mol_K": 493, "strongest_harmonic_infrared_bands_[cm⁻¹,km/mol]": [[837, 144], [1254, 63], [1268, 106], [3038, 64], [3133, 86]], "atoms_Å": "Ge 0.000 0.000 0.000; C 1.861 -0.524 0.236; H 2.050 -1.465 -0.284; H 2.071 -0.660 1.297; H 2.539 0.231 -0.160; C -1.178 -1.438 0.577; H -2.224 -1.167 0.424; H -0.974 -2.346 0.008; H -1.022 -1.652 1.635; C -0.325 0.399 -1.888; H -1.364 0.687 -2.046; H -0.116 -0.489 -2.488; H 0.318 1.206 -2.241; C -0.235 3.479 2.336; C -0.089 2.792 0.980; C 1.352 2.929 0.507; C -1.023 3.469 -0.026; N -0.405 1.379 1.159; H 0.439 3.025 3.064; H -1.258 3.374 2.710; H -0.013 4.546 2.265; H 1.628 3.982 0.429; H 1.491 2.481 -0.480; H 2.034 2.442 1.206; H -0.934 3.006 -1.010; H -0.797 4.534 -0.129; H -2.062 3.376 0.298; H -1.336 1.271 1.537"}}, {"species": "GeMe3(NH2)", "name": "aminotrimethylgermane", "formula": "C3H11GeN", "spin": "singlet", "starts_relaxed": {"by the learned potential": 24, "by DFT, until clearly higher": 1}, "in_PBE0-D3(BJ)": {"bonds_to_the_centre": [{"ligand": "Me", "count": 2, "distances_Å": {"Ge–C": 1.944}, "bond_order": 0.9, "relaxed_force_constant_N_per_m": 264, "ligand's_intrinsic_charge_e": -0.25}, {"ligand": "Me", "count": 1, "distances_Å": {"Ge–C": 1.955}, "bond_order": 0.86, "relaxed_force_constant_N_per_m": 250, "ligand's_intrinsic_charge_e": -0.28}, {"ligand": "NH2", "count": 1, "distances_Å": {"Ge–N": 1.85}, "bond_order": 0.88, "relaxed_force_constant_N_per_m": 302, "ligand's_intrinsic_charge_e": -0.35}], "angles_degrees": {"C–Ge–C": [110, 112], "C–Ge–N": [106, 113]}, "centre's_charge_e": {"intrinsic": 1.14, "Bader": 1.76}, "dipole_moment_D": 1.03, "highest_filled_level_eV": -6.87, "orbital_gap_eV": 6.52, "zero_point_energy_kJ_per_mol": 355.6, "entropy_at_298_K_J_per_mol_K": 394, "strongest_harmonic_infrared_bands_[cm⁻¹,km/mol]": [[563, 80], [577, 75], [605, 42], [839, 115], [3143, 43]], "atoms_Å": "Ge 0.000 0.000 0.000; C 0.368 0.158 1.902; H -0.515 -0.117 2.478; H 1.189 -0.502 2.189; H 0.649 1.181 2.154; C 1.587 0.491 -1.031; H 1.862 1.530 -0.842; H 1.399 0.374 -2.099; H 2.430 -0.144 -0.756; C -1.513 1.091 -0.546; H -2.397 0.818 0.029; H -1.299 2.149 -0.385; H -1.728 0.944 -1.606; N -0.520 -1.754 -0.271; H -0.788 -1.961 -1.224; H 0.172 -2.436 0.006"}}, {"species": "Me2C=CH2", "name": "isobutene", "formula": "C4H8", "smiles": "C=C(C)C", "spin": "singlet"}], "run_times": ["search over shapes, conformers and spins, with the learned potential OrbMol-v2, 3 runs (12 to 28 atoms): 18 to 292 s each on 4 vCPUs (AMD EPYC, Intel Xeon).", "PBE0-D3(BJ) relaxations and vibrations, in the DFT code (28 atoms): 282 s on 16 vCPUs (AMD EPYC).", "single points in four functionals, with PBE0's charges and bond orders, in the DFT code, 2 runs (28 atoms): 127 to 167 s each on 16 vCPUs (AMD EPYC).", "PBE0-D3(BJ) relaxations and vibrations, in the DFT code (16 atoms): 92 s on 8 vCPUs (AMD EPYC).", "single points in four functionals, with PBE0's charges and bond orders, in the DFT code (16 atoms): 66 s on 8 vCPUs (AMD EPYC).", "PBE0-D3(BJ) relaxations and vibrations, in the DFT code (12 atoms): 16 s on 4 vCPUs (AMD EPYC).", "single points in four functionals, with PBE0's charges and bond orders, in the DFT code (12 atoms): 53 s on 4 vCPUs (AMD EPYC).", "CCSD(T) in a triple-zeta basis, and MP2 in a quadruple-zeta one, in the DFT code, 2 runs (28 atoms): 28 to 31 s each on one H200.", "CCSD(T) in a triple-zeta basis, and MP2 in a quadruple-zeta one, in the DFT code (16 atoms): 72 s on 16 vCPUs (AMD EPYC).", "CCSD(T) in a triple-zeta basis, and MP2 in a quadruple-zeta one, in the DFT code (12 atoms): 16 s on 8 vCPUs (AMD EPYC).", "search for the saddle point, with the learned potential OrbMol-v2 (28 atoms): 442 s on 4 vCPUs (Intel Xeon).", "PBE0-D3(BJ) saddle search and vibrations, in the DFT code (28 atoms): 126 s on 16 vCPUs (AMD EPYC)."]}